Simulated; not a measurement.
{"formula": "LaAu2Ge2", "space_group": "I4/mmm", "property": "relaxed structure and formation energy", "method": {"name": "r²SCAN", "program": "our DFT code", "known_error": "On alloys and other crystals with few anions or none in our tests, it missed measured formation enthalpies by 0.05 eV per atom and volumes by 1.5% on average. Its competing phases and elements may have used one too. Put on one zero, their energies agreed within 0.13 meV per atom in nine of ten, but about one magnetic run in fifty ended in another state."}, "notes": ["A learned potential took the relaxation's first steps, and DFT finished it. No distortion of lower symmetry was looked for, except any that an order of spins or orbitals brings, so the crystal may be unstable against one.", "The values with spin–orbit coupling rest on a further run, with no atom moved. All the others leave it out. In our tests on six compounds, our DFT code and VASP differed by 0.01 eV per atom on average in the coupling's effect on the formation energy.", "The hull is built from a list of measured and predicted phases of these elements, in the same method. Most of those were relaxed by a learned potential and then loosely by DFT, which in a few left the potential's cell as it was.", "In our tests the cohesive energies of 22 transition metals missed by 0.4 eV per atom on average, and a compound carries its elements' errors in proportion.", "The states at the Fermi level are averaged over about 0.1 eV.", "The formation energy is relative to double hcp La, fcc Au and diamond Ge.", "Our list of phases has no other structure of this formula, so none was compared."], "values": {"formation_energy_eV_per_atom": -0.644, "energy_above_hull_meV_per_atom": 0, "cohesive_energy_eV_per_atom": 4.35, "band_gap_eV": 0.0, "states_at_fermi_level_per_eV_per_atom": 0.27, "unenhanced_sommerfeld_coefficient_mJ_per_K2_per_mol_of_atoms": 0.64, "density_g_per_cm3": 10.75, "volume_Å3_per_atom": 20.96, "magnetic_order": "none", "formation_energy_with_spin_orbit_eV_per_atom": -0.655, "band_gap_with_spin_orbit_eV": 0.0, "states_at_fermi_level_with_spin_orbit_per_eV_per_atom": 0.28, "dimensions_of_bonding": 3, "is_polar": false, "nearest_neighbours_Å": {"Ge–Ge": 2.47, "Au–Ge": 2.63, "La–Ge": 3.39}, "neighbours": {"La": "8 Ge at 3.39 Å and 8 Au at 3.45 Å [2 more Ge at 4.01 Å]", "Au": "4 Ge at 2.63 Å, 4 Au at 3.16 Å and 4 La at 3.45 Å", "Ge": "1 Ge at 2.47 Å, 4 Au at 2.63 Å and 4 La at 3.39 Å [1 more La at 4.01 Å]"}, "lowest_mixture_of_other_formulas": [{"formula": "La2Au5Ge3", "space_group": "Ibam", "share_of_atoms": 0.571, "formation_energy_eV_per_atom": -0.643, "structure_is_from": "Alexandria"}, {"formula": "La3Au4Ge4", "space_group": "C2/m", "share_of_atoms": 0.314, "formation_energy_eV_per_atom": -0.829, "structure_is_from": "Alexandria"}, {"formula": "Ge", "share_of_atoms": 0.114}], "energy_above_that_mixture_meV_per_atom": -16}, "structure": {"cell": {"a": 4.469, "c": 10.49}, "sites": [["La", "2a", 0, 0, 0], ["Au", "4d", 0, 0.5, 0.25], ["Ge", "4e", 0, 0, 0.3825]], "relaxed_in": "r²SCAN", "before_relaxation": {"source": "a calculated one from the Alexandria database", "space_group": "I4/mmm", "cell": {"a": 4.516, "c": 10.514}, "sites": [["La", "2a", 0, 0, 0], ["Au", "4d", 0, 0.5, 0.25], ["Ge", "4e", 0, 0, 0.3815]]}}, "notes_on_the_results": {"notes": ["The relaxed crystal is itself among the listed phases, one built by analogy with a form of NdAu₂Ge₂.", "No lower state came from starting with parallel spins."]}, "run_times": {"relaxation_and_ground_state": ["The learned potential PET-MAD, first guess at the structure, which DFT may not use (5 atoms): 12 s on 4 vCPUs (Intel Xeon).", "Our DFT code, r²SCAN single point, 5 runs (5 atoms): from 5 s (75 k-points, spin-polarised) to 8 s (864 k-points) on 4 vCPUs (AMD EPYC), summing to 31 s.", "Our DFT code, r²SCAN relaxation (5 atoms, 400 k-points, 5 steps): 10 s on 4 vCPUs (AMD EPYC).", "Our DFT code, r²SCAN single point with band energies (5 atoms, 512 k-points, bands at 199 k-points): 11 s on 4 vCPUs (AMD EPYC).", "Our DFT code, r²SCAN single point with density of states (5 atoms, 243 k-points, 1,944-point k-mesh for the density of states): 15 s on 4 vCPUs (AMD EPYC).", "Our DFT code, r²SCAN+SOC single point with density of states (5 atoms, 243 k-points, 1,944-point k-mesh for the density of states): 28 s on 16 vCPUs (AMD EPYC).", "Together these used 13 vCPU-minutes."]}}